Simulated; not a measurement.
{"formula": "Co2Si", "space_group": "Pnma", "property": "relaxed structure and ground state", "method": {"name": "rev-vdW-DF2", "program": "VASP 6.6.1", "in_general": "The crystal is relaxed with density functional theory in VASP, a plane-wave PAW code, using rev-vdW-DF2, a nonlocal van der Waals functional, with spin. DFT starts from a learned potential's guess (PET-MAD or PET-OMat) where that lies near the starting structure, and from the starting structure too where the guess goes far. A few collinear magnetic orders are tried wherever a moment survives, and the relaxation keeps the starting symmetry unless such an order lowers it. All this is at 0 K, for perfectly ordered crystals, without zero-point energy, spin–orbit coupling or a Hubbard U. VASP gives the energies, forces and stresses, and our own optimiser moves the atoms and the cell, with the stress corrected for the finite cutoff.", "caveats": ["This functional's exchange is a GGA's, which makes a magnetic insulator's gap far too narrow, or closes it. In our test rev-vdW-DF2 gave NiCl₂ 1.0 eV, where HSE06 gave 4.2."]}, "notes": ["This functional's exchange is a GGA's, which makes a magnetic insulator's gap far too narrow, or closes it. In our test rev-vdW-DF2 gave NiCl₂ 1.0 eV, where HSE06 gave 4.2."], "values": {"volume_Å3_per_atom": 10.49, "density_g_per_cm3": 7.7, "formation_energy_eV_per_atom": -0.443, "band_gap_eV": 0.0, "magnetic_order": "ferromagnetic", "net_spin_moment_μB_per_formula_unit": 0.45, "largest_atomic_spin_moment_μB": 0.33}, "structure": {"cell": {"a": 4.856, "b": 3.694, "c": 7.015}, "sites": [["Co", "4c", 0.037, 0.25, 0.2176], ["Co", "4c", 0.1731, 0.25, 0.5652], ["Si", "4c", 0.2023, 0.25, 0.8947]], "relaxed_in": "rev-vdW-DF2", "starting_structure": "a measured one from the Crystallography Open Database", "before_relaxation": {"space_group": "Pnma", "cell": {"a": 4.918, "b": 3.738, "c": 7.109}, "sites": [["Co", "4c", 0.038, 0.25, 0.218], ["Co", "4c", 0.174, 0.25, 0.562], ["Si", "4c", 0.202, 0.25, 0.889]]}}, "measured": ["Measured at an unlisted temperature: a = 4.918 Å, b = 3.738 Å and c = 7.109 Å (Wyckoff, Crystal Structures, volume 1, 1963; COD 9009209). The relaxed volume is 3.7% smaller. In the measured cell, the relaxed fractional coordinates put every atom within 0.05 Å of its measured place."], "notes_on_the_results": {"notes": ["Relaxed Co₂Si: space group Pnma, 12 atoms in the primitive cell, 10.49 Å³ per atom, 7.70 g/cm³", "Neighbours: Co1 has 5 Si (2 at 2.32, 1 at 2.40 and 2 at 2.56 Å) and 8 Co at 2.47 to 2.66 Å. Co2 has 5 Si at 2.28 to 2.59 Å and 8 Co at 2.53 to 2.66 Å. Si has 10 Co at 2.28 to 2.59 Å. The shortest Si–Si distance is 3.07 Å.", "Formation energy: −0.443 eV per atom, from ferromagnetic hcp Co (space group P6_3/mmc) and Si (space group Fd-3m).", "Magnetism: undecided, since the lowest states are too close to rank with confidence. One has no moments, and the results here are for another, which is ferromagnetic, with a net moment of 0.45 μB per formula unit (μ₀M = 0.168 T). The moments within atomic spheres, whose radii are about 0.4 of each atom's shortest bond and so grow with it, are Co1 0.33, Co2 0.18 μB. DFT often gives a metal weak moments that the real one lacks, so these may not be real.", "This is the lowest state found from 53 collinear starts. On the structure relaxed from parallel spins, rougher runs with fewer k-points give the states these energies in meV per Co: parallel, 0; no moments, +4.3. With each relaxed and with the full k-points, the best other state lies 3.6 meV per Co higher.", "Band gap (rev-vdW-DF2): none, so it is a metal. The density of states at the Fermi level, averaged over about 0.1 eV, is 0.84 per eV per atom. Its spin polarisation is 19%, in favour of the majority spin."]}, "run_times": {"this_calculation": ["VASP, rev-vdW-DF2 single point, 50 runs (12 atoms): from 79 s (36 k-points, spin-polarised, light settings) to 7.5 min (210 k-points, spin-polarised, light settings) on 16 vCPUs, summing to 3.3 h.", "VASP, rev-vdW-DF2 single point, 8 runs (24 atoms, 120 k-points, spin-polarised, light settings): 7.3 to 12 min each on 32 vCPUs, summing to 72 min.", "The learned potential PET-OMat, finite-difference Hessian to precondition DFT's relaxation, 2 runs (12 atoms): 10 to 12 s each on 4 vCPUs (AMD EPYC).", "VASP, rev-vdW-DF2 relaxation, 2 runs (12 atoms): 9.2 min (144 k-points, spin-polarised, 4 steps) and 9.4 min (360 k-points, 3 steps) on 16 vCPUs (AMD EPYC).", "VASP, rev-vdW-DF2 single point with band energies (12 atoms, 360 k-points, bands at 180 k-points, spin-polarised): 12 min on 16 vCPUs (AMD EPYC).", "Together these used 100 vCPU-hours."]}}